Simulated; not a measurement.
{"formula": "MgMn2O8", "space_group": "P-3m1", "property": "one free layer's structure and bands, and the energy to peel it off the crystal", "method": {"name": "r²SCAN+rVV10, with HSE06 for the gap that is marked so", "program": "dft", "known_error": "In our tests its exfoliation energies lay within the wide scatter of measurements for three crystals and 35% under the one measurement for a fourth, the gaps of 11 monolayers were on average a fifth narrower than tunnelling spectra give on a substrate (which itself narrows them), and the ionisation energies of three dichalcogenides were within 0.15 eV of the usual values on a substrate, so that with the narrow gaps their affinities came out 0.4 to 0.6 eV too large, while wide-gap BN's ionisation energy was 1.5 eV too small. Those tests were all without HSE06."}, "notes": ["The layer's values leave out spin–orbit coupling.", "The shortest contact between the crystal's layers is O–O.", "The layer was relaxed with about 14 Å of vacuum between its images, keeping its symmetry, and wasn't tested for distortions or unstable vibrations. Its cell is converged to about 0.3% by its stress, with any steps made between relaxations in fixed cells.", "The space group and the ground state are the bulk crystal's, as are the sizes of the errors in the later notes, though their warnings about the method hold for the layer too.", "The remaining notes are on the crystal's structure and ground state.", "The gap in r²SCAN+rVV10 is typically 20 to 30% too narrow, by our tests."], "caution": "Some of these results are doubtful; see the notes after them.", "values": {"exfoliation_energy_meV_per_Å2": 20.8, "exfoliation_energy_meV_per_atom": 51, "layer_band_gap_eV": 2.1, "layer_gap_is_direct": true, "layer_valence_top_at": "Γ", "layer_conduction_bottom_at": "Γ", "layer_band_gap_hse06_eV": 3.08, "layer_ionisation_energy_eV": 8.72, "layer_electron_affinity_eV": 6.62, "layer_magnetic_order": "none", "layer_thickness_between_outermost_nuclei_Å": 6.57, "layer_strain_when_freed_percent": -1.5, "layer_spacing_in_the_crystal_Å": 5.32, "shortest_contact_between_layers_Å": 2.94}, "structure": {"free_layer": {"layer_group_in_its_standard_setting": "p-3m1", "cell": {"a": 5.49, "b": 5.49, "gamma": 120.0}, "columns": ["element", "x", "y", "height_Å"], "atoms": [["Mg", 0.0, 0.0, 0.0], ["Mn", 0.3333, 0.6667, -1.729], ["Mn", 0.6667, 0.3333, 1.729], ["O", 0.3333, 0.6667, -3.287], ["O", 0.1744, 0.3488, -1.197], ["O", 0.1744, 0.8256, -1.197], ["O", 0.6512, 0.8256, -1.197], ["O", 0.3488, 0.1744, 1.197], ["O", 0.8256, 0.1744, 1.197], ["O", 0.8256, 0.6512, 1.197], ["O", 0.6667, 0.3333, 3.287]], "relaxed_in": "r²SCAN+rVV10"}, "bulk_crystal": {"cell": {"a": 5.574, "c": 5.322}, "sites": [["Mg", "1a", 0, 0, 0], ["Mn", "2d", "1/3", "2/3", 0.3129], ["O", "2d", "1/3", "2/3", 0.6073], ["O", "6i", 0.1763, 0.8237, 0.2164]], "relaxed_in": "r²SCAN+rVV10", "starting_structure": "a guess, made by putting other elements into another crystal's structure, and relaxing or resizing it with learned potentials"}}, "ground_state": {"method": "r²SCAN+rVV10", "program": "dft", "energy_above_hull_meV_per_atom": 225, "magnetic_order": "none"}, "notes_on_the_results": {"notes": ["Where the edges lie is less sure than the gap, since other valleys may come close.", "In HSE06, by the DFT code, at the same positions and without spin–orbit coupling, the layer's gap is 3.08 eV, direct or nearly so. The crystal's gap in HSE06 is 2.74 eV.", "The remaining notes are on the crystal's structure and ground state.", "The crystal's relaxation moved far from the starting structure."]}, "run_times": {"this_property": ["r²SCAN+rVV10 single point, 4 runs (11 atoms): from 5 s (80 k-points) to 8 s (16 k-points, cell with vacuum) on 4 vCPUs (AMD EPYC), summing to 26 s.", "r²SCAN+rVV10 relaxation in a fixed cell, 3 runs (11 atoms, 16 k-points, cell with vacuum, 6 steps): 10 to 16 s each on 4 vCPUs (AMD EPYC), summing to 36 s.", "r²SCAN+rVV10 single point with band energies (11 atoms, 25 k-points, bands at 33 k-points, cell with vacuum): 7 s on 16 vCPUs (AMD EPYC).", "r²SCAN+rVV10 single point with band energies (11 atoms, 25 k-points, bands at 8 k-points, cell with vacuum): 12 s on 4 vCPUs (AMD EPYC).", "HSE06 single point with band energies, 2 runs (11 atoms, bands at 2 k-points): 15 s (80 k-points) and 24 s (36 k-points, cell with vacuum) on 16 vCPUs (AMD EPYC).", "Together these used 17 vCPU-minutes."]}}